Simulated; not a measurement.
{"formula": "Ti6RuSb2", "space_group": "P-62m", "property": "altermagnetism and spin splitting", "method": {"name": "r²SCAN", "program": "dft", "known_error": "Its classing of a given order agreed with a second analysis for all 137 antiferromagnets in our tests, so it is as sure as the calculated order and structure."}, "notes": ["The values leave out spin–orbit coupling."], "caution": "The crystal's structure or ground state is in some doubt; see the notes after the results.", "values": {"is_altermagnet": false, "largest_spin_moment_within_a_sphere_μB": 0.35}, "structure": {"cell": {"a": 7.386, "c": 3.407}, "sites": [["Ti", "3f", 0.3959, 0, 0], ["Ti", "3g", 0.7515, 0, 0.5], ["Ru", "1a", 0, 0, 0], ["Sb", "2d", "1/3", "2/3", 0.5]], "relaxed_in": "r²SCAN", "starting_structure": "a calculated one from the Open Quantum Materials Database"}, "ground_state": {"method": "r²SCAN", "program": "dft", "energy_above_hull_meV_per_atom": 92, "magnetic_order": "antiferromagnetic", "kind_of_order_is_decided_in_this_method": false}, "notes_on_the_results": {"notes": ["In the calculated order, spins are opposed in 2/3 of the Ti2–Ti2 pairs at 3.18 Å and in all at 3.41 Å. An element's sites are numbered as they come in the structure. The real crystal's pattern can be another.", "It isn't an altermagnet, since a translation takes one spin's atoms to the other's, which makes the two spins' bands the same at every k-point. None of the orders that were searched is one.", "The remaining notes are on the crystal's structure and ground state.", "The magnetic order is undecided, since the lowest states are too close to rank with confidence. DFT often gives a metal weak moments that the real one lacks, so this one's may not be real."]}}